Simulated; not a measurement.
{"formula": "Ac6US12", "space_group": "R-3", "property": "orbital make-up of the electronic states", "method": {"name": "r²SCAN+rVV10, with Löwdin's projections of the states", "program": "our DFT code", "known_error": "In our tests on 61 crystals, our DFT code and VASP agreed within 0.05 eV on a centre and 1 point on a share nine times in ten, but another choice of orbitals often changes a share by 10 to 60% of itself, and typically moves a centre by 0.1 eV, or by 0.3 for an early metal's d and 0.7 for a metal's p."}, "notes": ["Our DFT code projects the states on free atoms' orbitals, made orthogonal by Löwdin's method, and our own script averages over energy, so counts and shares are approximate.", "A shell's centre is the mean energy of the middle 80% of its filled states, over all its element's atoms, and its marks are the means around their 10% and 90% points. Its count includes its share of the bonds, so a formally empty shell has one too.", "In reality the 5f states of U are much changed by spin–orbit coupling and by correlation, which are left out, so their figures are only a rough guide.", "The shares of the highest filled and the lowest empty state are means over any states that are degenerate with them. Those within 0.3 eV can differ, since a flatter band nearby can outweigh that state.", "The rest of the states lies in shells that aren't named, such as most elements' outer s, or in no orbital, as between the atoms. Most metals' empty p shells aren't projected on, so their neighbours' counts and shares take in part of that weight.", "The d shells of Ac and U are wide enough to take in part of the neighbours' states, so their weight in the filled states can be too high.", "The f shell of Ac is empty in the free atom, so its count is mixed in from other states, and its weight in the filled states depends much on the projection.", "The remaining notes are on the crystal's structure and ground state.", "With spin–orbit coupling a gap in r²SCAN+rVV10 is usually too narrow, so it needn't be nearer the real one than the gap without."], "caution": "The crystal's structure or ground state is in some doubt; see the notes after the results.", "values": {"filled_shells": {"Ac 6d": {"electrons_per_atom": 1.7, "centre_eV": null, "lower_mark_eV": null, "upper_mark_eV": -0.9}, "Ac 5f": {"electrons_per_atom": 0.5, "centre_eV": -2.22, "lower_mark_eV": -10.6, "upper_mark_eV": -0.3}, "U 6d": {"electrons_per_atom": 2.8, "centre_eV": null, "lower_mark_eV": null, "upper_mark_eV": -1.8}, "U 5f": {"electrons_per_atom": 2.8, "centre_eV": -1.38, "lower_mark_eV": -2.2, "upper_mark_eV": -0.8}, "S 3p": {"electrons_per_atom": 4.5, "centre_eV": -1.58, "lower_mark_eV": -2.9, "upper_mark_eV": -0.4}}, "shares_within_0.3_eV_of_the_valence_band_top_percent": {"S 3p": 84, "Ac 5f": 7, "Ac 6d": 5, "U 5f": 1, "the rest": 3}, "shares_within_0.3_eV_of_the_conduction_band_bottom_percent": {"U 5f": 99}, "shares_of_the_highest_filled_state_percent": {"S 3p": 85, "Ac 5f": 8, "Ac 6d": 4, "U 5f": 1, "the rest": 3}, "shares_of_the_lowest_empty_state_percent": {"U 5f": 99, "Ac 6d": 1, "the rest": 1}}, "structure": {"cell": {"a": 12.677, "c": 12.161}, "sites": [["Ac", "18f", 0.048, 0.265, 0.641], ["U", "3a", 0, 0, 0], ["S", "18f", 0.0359, 0.2229, 0.4001], ["S", "18f", 0.0527, 0.1919, 0.8876]], "relaxed_in": "r²SCAN+rVV10", "starting_structure": "a calculated one from the Alexandria database"}, "ground_state": {"method": "r²SCAN+rVV10", "program": "our DFT code", "energy_above_hull_meV_per_atom": 82, "magnetic_order": "none"}, "notes_on_the_results": {"notes": ["Part of Ac 6d lies far down, among the s bands, which pull its lower mark down to −11.4 eV, and can pull its centre too, which comes out at −3.34 eV, so neither is given as a value.", "Part of U 6d lies far down, among the s bands, which pull its lower mark down to −11.7 eV, and can pull its centre too, which comes out at −4.41 eV, so neither is given as a value.", "Energies are from the valence-band top, and states are counted down to −12 eV, or −17 for Ac 6d, U 6d and S 3p. A shell may have gaps between its marks, so its centre is a mean and needn't be a level. Weight in a distant band can pull a mark far out, and the centre too.", "The remaining notes are on the crystal's structure and ground state.", "At its size, the gap in r²SCAN+rVV10 is typically 20 to 40% too narrow, by our tests, and can be under half the real one."]}, "run_times": {"this_property": ["Our DFT code, r²SCAN+rVV10 single point with density of states (19 atoms, 4×4×4 k-mesh, 7×7×7 k-mesh for the density of states): 50 s on 16 vCPUs (AMD EPYC)."]}}